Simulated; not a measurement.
{"reaction": "Ag(NEtMe) → AgH + MeN=CHMe", "what": "β-Hydride elimination from NEtMe in (ethylmethylamido)silver, in the gas", "ligands": {"NEtMe": "ethylmethylamido"}, "about": "Each species is calculated as one uncharged molecule in vacuum, in its lowest form found, whatever its form in a real solid, liquid or vapour. Molecules are chosen to fill series, and some have never been made.", "series": ["β-Hydride elimination from NEtMe in M(NEtMe), in the gas", "β-Hydride elimination from X in AgX, in the gas"], "method": {"program": "The DFT code, in Gaussian basis sets, with all electrons and scalar relativity (X2C).", "structures": "Shapes, conformers and spins were searched with the learned potential OrbMol-v2. The lowest few of each spin were then relaxed in PBE0-D3(BJ), which also gave the harmonic vibrations. That used x2c-TZVPPall on C and H, and the energies' basis on other atoms.", "energies": "Single points on those structures, each with a search for lower electronic states, in x2c-TZVPPall (quadruple zeta from K on) with added diffuse functions, and with no counterpoise correction. Open shells are unrestricted, and so is a singlet where that lowers it. Each species has the spin that is lowest in ωB97M-V, which is the main method. ωB97M(2) is a double hybrid. Its second-order term can fail badly for a partly filled d shell, above all in the first row.", "CCSD(T)": "On restricted Hartree–Fock orbitals, in x2c-TZVPPall, plus MP2's change on going to x2c-QZVPPall with added diffuse functions. Hf to Hg instead have cc-pwCVTZ-PP and cc-pwCVQZ-PP, with core potentials. The valence is correlated, with any shells just under it, and the rest is frozen. It isn't extrapolated to a complete basis.", "thermal_terms": "An ideal gas at 1 bar, of rigid rotors with PBE0-D3(BJ)'s unscaled harmonic vibrations. The entropy of modes under about 100 cm⁻¹ is damped by Grimme's formula. Only one conformer counts, so entropies and free energies of floppy molecules are rough. All the methods share these terms, and the spin–orbit shift.", "charges_and_bond_orders": "Intrinsic charges and spin populations come from the DFT code's own form of intrinsic atomic orbitals, and bond orders are Wiberg–Mayer indices in similar orbitals.", "spin_orbit_coupling": "Its shift is that of self-consistent two-component PBE0, in a triple-zeta basis with spin–orbit core potentials on heavy atoms. A light degenerate radical has its first-order lowering instead, and a free F, Cl or Br atom has its hydride's shift plus that lowering (an atom's from the DFT code's built-in PBE atom)."}, "check_against_measurements": "This kind of step is unchecked, as the check had no such case. On 16 measured enthalpies of reductive elimination (of H2, CH4, SiH4 or a halogen, mostly from groups 13 and 14), ωB97M-V is off by a mean of 11 kJ/mol (3.7%), and passes the marks that were set beforehand.", "check_of_the_search": "Of 139 random reactions that were searched again, with 2.5 times the effort and other random starts, 0 of 263 species and 2 of 32 saddles came out over 4 kJ/mol lower. The largest fall in a barrier was 41 kJ/mol (13%). The reaction enthalpies moved by a mean of 0.1 kJ/mol (0.04%). That leaves out 1 whose repeat hadn't ended.", "products_less_reactants": {"enthalpy_at_298_K_kJ_per_mol": {"ωB97M-V": 16.3, "PBE0-D3(BJ)": 28.3, "r²SCAN-D4": 28.7, "ωB97M(2)": 25.1, "CCSD(T)": 26.7}, "agreement": "The 5 values agree on its sign. They span 12 kJ/mol, or 77% of ωB97M-V's.", "its_parts_kJ_per_mol": {"ωB97M-V electronic energy": 33.2, "spin–orbit shift": 0.3, "PBE0-D3(BJ) zero-point energy": -21.4, "heating to 298 K": 4.2}, "PBE0-D3(BJ)_entropy_at_298_K_J_per_mol_K": 141, "ωB97M-V_Gibbs_energy_at_1_bar_kJ_per_mol": {"298 K": -26, "500 K": -55, "700 K": -84}, "D3(BJ)_dispersion's_part_of_PBE0's_value_kJ_per_mol": 10.5}, "barrier": {"path": "One step, in the reactant's spin, in which a hydrogen moves from the ligand's β carbon to the centre, through a four-membered ring. No other mechanism was searched, and one may be faster.", "search": "It's the lowest found in 16 tries with the learned potential OrbMol-v2, refined in PBE0-D3(BJ). Only the potential's own saddle, which lies close by, was followed downhill to both sides.", "check_against_measurements": "This reaction counts as unchecked, as the check had too few cases like it. A check on 9 measured activation energies (of β-hydride elimination from alkyls of B, Al and Ga, and of the decay of SiH4, Si2H6 and GeH4) missed its marks, as only 5 gave a saddle in PBE0. With ωB97M-V added for such saddles, 9 of the same cases give one, and ωB97M-V is off by a mean of 10 kJ/mol (6.3%), and most on Si2H6, whose saddle lies under its products. Its changes between like molecules are 83% off, and too few are clear for a verdict.", "from_the_separate_reactants_to_the_saddle_without_tunnelling": {"enthalpy_at_298_K_kJ_per_mol": {"ωB97M-V": 136.5, "PBE0-D3(BJ)": 145.8, "r²SCAN-D4": 144.6, "ωB97M(2)": 144.8, "CCSD(T)": 150.1}, "agreement": "The 5 values agree on its sign. They span 14 kJ/mol, or 10% of ωB97M-V's.", "its_parts_kJ_per_mol": {"ωB97M-V electronic energy": 155.0, "spin–orbit shift": -0.3, "PBE0-D3(BJ) zero-point energy": -18.4, "heating to 298 K": 0.2}, "PBE0-D3(BJ)_entropy_at_298_K_J_per_mol_K": 1, "ωB97M-V_Gibbs_energy_at_1_bar_kJ_per_mol": {"298 K": 136, "500 K": 136, "700 K": 136}, "D3(BJ)_dispersion's_part_of_PBE0's_value_kJ_per_mol": -0.4}, "saddle_in_PBE0-D3(BJ)": {"imaginary_wavenumber_cm⁻¹": 1022, "breaking": [{"bond": "C–H", "length_Å": 1.465, "order": 0.51}, {"bond": "Ag–N", "length_Å": 2.346, "order": 0.25}], "forming": [{"bond": "Ag–H", "length_Å": 1.859, "order": 0.26}], "moving_hydrogen's_intrinsic_charge_e": -0.23, "centre's_intrinsic_charge_e": 0.72, "atoms_Å": "Ag 0.000 0.000 0.000; C -2.944 -0.286 1.174; C -2.433 0.431 -0.050; N -1.739 1.569 0.144; C -1.604 2.378 -1.027; H -2.190 -0.298 1.963; H -3.812 0.259 1.556; H -3.241 -1.310 0.946; H -3.167 0.422 -0.873; H -1.623 -0.632 -0.650; H -1.172 3.348 -0.774; H -2.560 2.558 -1.545; H -0.927 1.917 -1.786"}}, "rates": {"method": "Transition-state theory for this one path, with no tunnelling or recrossing. It's capped where the step or its reverse would outrun the collisions of hard spheres 5 Å across. It's the forward rate alone, in the high-pressure limit, so a small molecule at a reactor's pressure can be far slower, and a surface far faster. The rates aren't checked against measurements, and an error of 10 kJ/mol changes one 8-fold at 300 °C. The methods share their entropies, whose error can be tenfold too, and isn't in the spread.", "200 °C": {"log10_of_the_rate_per_s": {"ωB97M-V": -2.0, "PBE0-D3(BJ)": -3.1, "r²SCAN-D4": -2.9, "ωB97M(2)": -3.0, "CCSD(T)": -3.5}, "spread_across_methods_in_powers_of_ten": 1.5, "in_ωB97M-V": {"set_by": "the saddle", "ΔH_kJ_per_mol": 137, "log10_of_the_prefactor_of_exp(−ΔH/RT)_per_s": 13.0}}, "300 °C": {"log10_of_the_rate_per_s": {"ωB97M-V": 0.7, "PBE0-D3(BJ)": -0.2, "r²SCAN-D4": -0.1, "ωB97M(2)": -0.1, "CCSD(T)": -0.6}, "spread_across_methods_in_powers_of_ten": 1.2, "in_ωB97M-V": {"set_by": "the saddle", "ΔH_kJ_per_mol": 137, "log10_of_the_prefactor_of_exp(−ΔH/RT)_per_s": 13.1}}, "400 °C": {"log10_of_the_rate_per_s": {"ωB97M-V": 2.6, "PBE0-D3(BJ)": 1.9, "r²SCAN-D4": 2.0, "ωB97M(2)": 1.9, "CCSD(T)": 1.5}, "spread_across_methods_in_powers_of_ten": 1.1, "in_ωB97M-V": {"set_by": "the saddle", "ΔH_kJ_per_mol": 137, "log10_of_the_prefactor_of_exp(−ΔH/RT)_per_s": 13.2}}}, "species": [{"species": "Ag(NEtMe)", "name": "(ethylmethylamido)silver", "formula": "C3H8AgN", "spin": "singlet", "spins_tried": ["singlet", "triplet"], "starts_relaxed": {"by the learned potential": 30, "by DFT, until clearly higher": 4}, "in_PBE0-D3(BJ)": {"bonds_to_the_centre": [{"ligand": "NEtMe", "count": 1, "distances_Å": {"Ag–N": 2.069}, "bond_order": 0.76, "relaxed_force_constant_N_per_m": 163, "ligand's_intrinsic_charge_e": -0.44}], "centre's_charge_e": {"intrinsic": 0.43, "Bader": 0.39}, "dipole_moment_D": 2.58, "highest_filled_level_eV": -5.12, "orbital_gap_eV": 2.81, "zero_point_energy_kJ_per_mol": 284.8, "entropy_at_298_K_J_per_mol_K": 358, "strongest_harmonic_infrared_bands_[cm⁻¹,km/mol]": [[2907, 126], [2927, 119], [2938, 104], [2967, 66], [3095, 67]], "atoms_Å": "Ag 0.000 0.000 0.000; C -2.791 -1.578 -0.227; C -2.467 -0.770 -1.463; N -1.653 0.383 -1.184; C -1.372 1.111 -2.397; H -1.885 -2.032 0.192; H -3.235 -0.942 0.541; H -3.489 -2.386 -0.455; H -3.415 -0.405 -1.897; H -2.031 -1.432 -2.234; H -0.766 1.994 -2.188; H -2.317 1.461 -2.842; H -0.859 0.523 -3.178"}}, {"species": "AgH", "name": "silver monohydride", "formula": "HAg", "spin": "singlet", "spins_tried": ["singlet", "triplet"], "starts_relaxed": {"by the learned potential": 14, "by DFT, until clearly higher": 2}, "in_PBE0-D3(BJ)": {"bonds_to_the_centre": [{"ligand": "H", "count": 1, "distances_Å": {"Ag–H": 1.624}, "bond_order": 0.94, "relaxed_force_constant_N_per_m": 182, "ligand's_intrinsic_charge_e": -0.25}], "centre's_charge_e": {"intrinsic": 0.25, "Bader": 0.18}, "dipole_moment_D": 2.9, "highest_filled_level_eV": -6.82, "orbital_gap_eV": 4.75, "zero_point_energy_kJ_per_mol": 10.5, "entropy_at_298_K_J_per_mol_K": 205, "strongest_harmonic_infrared_bands_[cm⁻¹,km/mol]": [[1761, 68]], "atoms_Å": "Ag 0.000 0.000 0.000; H -0.021 0.575 1.519"}}, {"species": "MeN=CHMe", "name": "N-methylethanimine", "formula": "C3H7N", "smiles": "CC=NC", "spin": "singlet"}], "run_times": ["search over shapes, conformers and spins, with the learned potential OrbMol-v2, 3 runs (2 to 13 atoms): 11 to 34 s each on 4 vCPUs (AMD EPYC).", "PBE0-D3(BJ) relaxations and vibrations, in the DFT code, 3 runs (2 to 13 atoms): 15 to 456 s each on 4 vCPUs (AMD EPYC).", "single points in four functionals, with PBE0's charges and bond orders, in the DFT code, 4 runs (2 to 13 atoms): 34 to 541 s each on 4 vCPUs (AMD EPYC).", "PBE0 single points without and with spin–orbit coupling, in the DFT code, 4 runs (2 to 13 atoms): 4 to 29 s each on 4 vCPUs (AMD EPYC).", "CCSD(T) in a triple-zeta basis, and MP2 in a quadruple-zeta one, in the DFT code, 2 runs (13 atoms): 86 to 91 s each on 16 vCPUs (AMD EPYC).", "CCSD(T) in a triple-zeta basis, and MP2 in a quadruple-zeta one, in the DFT code (2 atoms): 5 s on 4 vCPUs (AMD EPYC).", "CCSD(T) in a triple-zeta basis, and MP2 in a quadruple-zeta one, in the DFT code (11 atoms): 12 s on 8 vCPUs (AMD EPYC).", "search for the saddle point, with the learned potential OrbMol-v2 (13 atoms): 200 s on 4 vCPUs (AMD EPYC).", "PBE0-D3(BJ) saddle search and vibrations, in the DFT code (13 atoms): 281 s on 4 vCPUs (AMD EPYC)."]}